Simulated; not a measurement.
{"what": "the O 1s, Ti 2p and N 1s XPS lines at a defect", "defect": "O in place of N", "place": "4.2 Å inside the electrode from interface 1", "stack": "monoclinic HfO₂(010) between TiN(001) electrodes with 3.7 more O per nm²", "series": ["XPS lines: O in place of N, in a stack of monoclinic HfO₂(010) between TiN(001) electrodes with 3.7 more O per nm², by its depth"], "model": "The clean cell has 296 atoms and an area of 107 Å², with sides of 10.6 and 10.7 Å. It repeats the electrode and the oxide with no vacuum, so it's a shorted capacitor with two interfaces, whose outer planes of metal are 21.8 Å apart. The electrode is 5 atomic planes of rock-salt TiN(001). It's strained by +2.5% and −3.0% in the plane, to fit the oxide, which has r²SCAN's lattice. The oxide has 4 O atoms beyond its formula for each interface. From interface 1 to 2, its planes of 8 cations have 12, 16, 16, 16, 16, 16, 16 and 12 O atoms before, between and after them. The learned potential PET-MAD annealed its faces from 2200 K, with springs that kept the electrode whole and the layers from mixing. r²SCAN took the lowest of 3 such stacks, tried 14 local disturbances on it (none of the last round lowered it by over 0.06 eV), and relaxed its atoms and period. It is one model, and a real interface has many structures. ", "method": "XPS binding energies by ΔSCF in VASP 6.6.1, with plane waves to 420 eV and PAW potentials, in the meta-GGA r²SCAN, the meta-GGA LAK and the GGA PBEsol, each self-consistent. A binding energy is the total energy with one core electron taken from one atom, less the ground state's, with the atoms held. The valence electrons relax about the hole. The hole is spherical and has no spin, and the other core electrons are frozen, so there are no multiplets, spin–orbit splittings, satellites or widths. The structures were relaxed beforehand in our DFT code's r²SCAN. The runs have the one k-point (¼, ¼, 0), 0.2 eV of Gaussian smearing and no spin. The electron goes to the Fermi level, so the cell stays neutral. The hole's periodic images are removed by this study's own model of a Gaussian charge between grounded plates, with the oxide's calculated optical permittivity. The metal's electrons screen the hole, partly on its own atom, whose gain is counted in the bands within about 1 eV of the Fermi level. Holes are made only in the metal and within about 5.5 Å of it, since in so small a cell a further one and its images can pull the oxide's conduction band down to the Fermi level. The defect has the lowest form that a search found near its site, from starts that were built by rule or proposed by learned potentials. It's named as it was built, and its bonds show what it became. Only a few of the added and near atoms have a hole. Most near ones were picked for a bond to an added atom or for the largest change of their potential in our DFT code, so they aren't typical. The Fermi level sets its charge. Its own images are removed by that model too, with the static permittivity and a charge that is fitted to the far atoms' levels. The PAW files are Hf_sv_GW, N, O and Ti_sv. Where mixing didn't settle, a run went on by direct minimisation, and any error from FEXCP is that first try's.", "known_errors": "Against measurements, this study's HSE06 values (r²SCAN's at metals) were off on average by 0.32 eV (28.4%) in 55 shifts of atoms at interfaces or defects (with the right sign in 50 of the 51 of 0.3 eV or more), 0.33 eV (12.1%) in 16 shifts between layers (with the right sign in 16 of the 16 of 0.3 eV or more) and 0.42 eV (42% of a typical shift of 1 eV) in 38 lines counted from another element's or from a metal's Fermi level. Our marks are 25% with nine right signs in ten for each of the first two groups, and 0.5 eV for the third. By those, the first misses. Without GeO₂'s values, whose miss led us to change Ge's PAW file, the first group was 0.29 eV (26.6%) off, and the first misses. 49 more measured values have no calculated one. A measured peak's assignment to a bonding is itself often inferred, and some were measured on another shell, as Ga's and Ge's 3d. Of the shifts in the first two groups, O's 12 were 0.50 eV (32.1%) off. As a test of the frozen core, HSE06's shifts between gas molecules were set against all-electron ΔSCF in PySCF: O 1s was, on average over 15 shifts, 0.02 eV (1%) off; Ti 2p was, in one shift, 0.29 eV (7%) too large; N 1s was, on average over 5 shifts, 0.07 eV (2%) off. The oxide's binding energies include this model's interface dipole, and are probably too high: against 18 measurements, such stacks' barriers for electrons in our DFT code's HSE06 were 0.8 eV off on average (25%) with oxidised interfaces and 1.3 eV (42%) with stoichiometric ones, mostly too low. In r²SCAN, in two stacks on Ru, a 4 × 4 mesh of k-points lowered the metal's line by 0.12 to 0.13 eV, which can be most of a metal atom's shift, and six of the oxide's by up to 0.06 eV (6% of a shift of 1 eV). In four stacks, twice the area moved eight of the oxide's lines by −0.07 to +0.12 eV. It raised most those whose hole draws part of an electron into the oxide, as happens where the barrier is low. ", "conventions": "A shift is positive where the binding energy is higher, and counts from a layer's mean line in the clean stack: O 1s from that of the monoclinic HfO₂(010) and Ti 2p and N 1s from that of the electrode. A mean line is that of the layer's regular inner atoms, with their mean initial state and the mean screening of up to three of them. In the oxide they are those 3 to 5.5 Å from the metal, which screens them more than it would a thick film, and so unevenly that this zero is uncertain by a few tenths of an eV. A shift's initial-state part is that of the core's Kohn–Sham level in the ground state, and its final-state part is the rest, which comes from how the hole is screened. Each binding energy is calculated as a difference from the same line in a gas, and put on an absolute scale by the measured O 1s at 539.9 eV in H₂O (as given in Huang, J. Chem. Theory Comput., 20, 7990, 2024), Ti 2p₃/₂ at 465.4 eV in TiCl₄ (as given in Kahk, Faraday Discuss., 236, 364, 2022) and N 1s at 405.56 eV in NH₃ (as given in Huang, J. Chem. Theory Comput., 20, 7990, 2024). A shift uses no measured value. Bader charges are our DFT code's, in r²SCAN, without the hole. Atoms keep their numbers in the clean stack. A depth counts from the plane that divides two layers, which an interface's own atoms can lie on either side of. Added atoms follow the last. A change is an atom's binding energy with the defect, less its own in the clean stack. Places in Å count from the defect's centre, with z across the layers.", "mean_lines_of_the_clean_stack": [{"line": "Ti 2p", "layer": "electrode", "inner_atoms": 12, "of_which_a_hole_counts_in_the_mean": 1, "shift_eV": "the zero", "Ti 2p₃/₂ binding energy from the Fermi level, eV": {"r²SCAN": 454.97, "LAK": 454.84, "PBEsol": 455.43}, "standard_deviation_of_their_initial_state_shifts_in_PBEsol_eV": 0.02}, {"line": "N 1s", "layer": "electrode", "inner_atoms": 12, "of_which_a_hole_counts_in_the_mean": 1, "shift_eV": "the zero", "N 1s binding energy from the Fermi level, eV": {"r²SCAN": 397.16, "LAK": 397.1, "PBEsol": 397.37}, "standard_deviation_of_their_initial_state_shifts_in_PBEsol_eV": 0.01}, {"line": "O 1s", "layer": "monoclinic HfO₂(010)", "inner_atoms": 32, "of_which_a_hole_counts_in_the_mean": 3, "shift_eV": "the zero", "O 1s binding energy from the Fermi level, eV": {"r²SCAN": 530.87, "LAK": 530.89, "PBEsol": 530.91}, "standard_deviation_of_their_initial_state_shifts_in_PBEsol_eV": 0.19, "part of the line that is screening by the other layers, in the continuum model, eV": -0.27}], "the_same_atoms_in_the_clean_stack": [{"atom": "Ti93", "place": "2.2 Å into the electrode from the electrode's outer plane at interface 1", "bonds_angstrom": {"N108": 2.084, "N60": 2.09, "N89": 2.101, "N81": 2.108, "N90": 2.115, "N80": 2.123}, "bader_charge": 1.87, "Ti 2p shift, eV": {"r²SCAN": 0.18, "LAK": 0.19, "PBEsol": 0.12}, "parts_of_PBEsol's_shift_eV": {"initial_state": 0.12, "final_state": 0.0}, "Ti 2p₃/₂ binding energy from the Fermi level, eV": {"r²SCAN": 455.14, "LAK": 455.03, "PBEsol": 455.55}}, {"atom": "N90", "place": "2.1 Å into the electrode from the electrode's outer plane at interface 1", "bonds_angstrom": {"Ti96": 2.099, "Ti94": 2.111, "Ti93": 2.115, "Ti84": 2.127, "Ti120": 2.144, "Ti72": 2.15}, "bader_charge": -1.8, "N 1s shift, eV": {"r²SCAN": -0.02, "LAK": -0.01, "PBEsol": 0.0}, "parts_of_PBEsol's_shift_eV": {"initial_state": -0.02, "final_state": 0.02}, "N 1s binding energy from the Fermi level, eV": {"r²SCAN": 397.14, "LAK": 397.08, "PBEsol": 397.37}}], "with_the_defect": [{"place": "4.2 Å into the electrode from the electrode's outer plane at interface 1", "new_bonds_angstrom": {"Ti45–O297": 2.17, "Ti64–O297": 2.2, "Ti65–O297": 2.18, "Ti71–O297": 2.18, "Ti72–O297": 2.22, "Ti93–O297": 2.18}, "atoms_with_a_hole": [{"atom": "O297", "which": "added", "place": "4.2 Å into the electrode from the electrode's outer plane at interface 1", "bonds_angstrom": {"Ti45": 2.173, "Ti93": 2.176, "Ti65": 2.179, "Ti71": 2.182, "Ti64": 2.202, "Ti72": 2.218}, "bader_charge": -1.47, "O 1s shift, eV": {"r²SCAN": 0.5, "LAK": 0.49, "PBEsol": 0.5}, "parts_of_PBEsol's_shift_eV": {"initial_state": 1.5, "final_state": -1.0}, "O 1s binding energy from the Fermi level, eV": {"r²SCAN": 531.38, "LAK": 531.38, "PBEsol": 531.41}}, {"atom": "Ti93", "which": "bonded to the added O", "place": "2.1 Å into the electrode from the electrode's outer plane at interface 1", "bonds_angstrom": {"N108": 2.0, "N89": 2.088, "N81": 2.103, "N90": 2.106, "N80": 2.119, "O297": 2.176}, "bader_charge": 1.88, "Ti 2p shift, eV": {"r²SCAN": 0.15, "LAK": 0.17, "PBEsol": 0.1}, "parts_of_PBEsol's_shift_eV": {"initial_state": 0.19, "final_state": -0.09}, "Ti 2p₃/₂ binding energy from the Fermi level, eV": {"r²SCAN": 455.12, "LAK": 455.0, "PBEsol": 455.53}, "change_eV": {"r²SCAN": -0.02, "LAK": -0.03, "PBEsol": -0.02}, "parts_of_PBEsol's_change_eV": {"initial_state": 0.07, "final_state": -0.09}}, {"atom": "N90", "which": "3.0 Å from the defect's centre", "place": "2.1 Å into the electrode from the electrode's outer plane at interface 1", "bonds_angstrom": {"Ti96": 2.095, "Ti94": 2.101, "Ti93": 2.106, "Ti84": 2.118, "Ti120": 2.138, "Ti72": 2.14}, "bader_charge": -1.82, "N 1s shift, eV": {"r²SCAN": 0.08, "LAK": 0.08, "PBEsol": 0.09}, "parts_of_PBEsol's_shift_eV": {"initial_state": 0.05, "final_state": 0.04}, "N 1s binding energy from the Fermi level, eV": {"r²SCAN": 397.24, "LAK": 397.18, "PBEsol": 397.46}, "change_eV": {"r²SCAN": 0.1, "LAK": 0.1, "PBEsol": 0.09}, "parts_of_PBEsol's_change_eV": {"initial_state": 0.07, "final_state": 0.02}}], "near_atoms_angstrom": {"O297": [0.0, 0.0, 0.0], "Ti45": [0.0, 0.0, -2.17], "Ti93": [0.01, -0.02, 2.18], "Ti65": [-2.13, 0.44, -0.05], "Ti71": [2.13, -0.45, -0.03], "Ti64": [0.31, 2.18, 0.03], "Ti72": [-0.31, -2.2, 0.01], "N59": [2.36, 1.67, 0.0], "N61": [-2.36, -1.67, -0.01], "N81": [-2.05, 0.42, 2.11], "N32": [0.31, 2.09, -2.12], "N89": [2.06, -0.43, 2.15], "N80": [0.31, 2.07, 2.15], "N41": [2.05, -0.43, -2.16], "N33": [-2.05, 0.42, -2.16], "N42": [-0.31, -2.1, -2.15], "N90": [-0.31, -2.1, 2.14]}, "PBEsol's initial-state changes of the near atoms' lines, with no hole, eV": {"Ti45 2p": 0.06, "Ti93 2p": 0.07, "Ti65 2p": 0.02, "Ti71 2p": 0.02, "Ti64 2p": -0.01, "Ti72 2p": -0.01, "N59 1s": -0.01, "N61 1s": -0.01, "N81 1s": 0.04, "N32 1s": 0.04, "N89 1s": 0.06, "N80 1s": 0.06, "N41 1s": 0.07, "N33 1s": 0.06, "N42 1s": 0.06, "N90 1s": 0.07}}], "agreement_of_the_functionals_on_the_changes": {"margin": 0.1, "all methods": {"on_each_atom's_sign": {"agree": 0, "disagree": 0, "too_close_to_tell": 2}, "on_each_pair's_order": {"agree": 1, "disagree": 0}}, "LAK against r²SCAN": {"on_each_atom's_sign": {"agree": 0, "disagree": 0, "too_close_to_tell": 2}, "on_each_pair's_order": {"agree": 1, "disagree": 0}, "mean_difference": -0.005, "mean_absolute_difference_as_percent_of_the_mean_size": null, "mean_absolute_difference_in_changes_between_atoms_as_percent_of_their_mean_size": 8.3}, "PBEsol against r²SCAN": {"on_each_atom's_sign": {"agree": 0, "disagree": 0, "too_close_to_tell": 2}, "on_each_pair's_order": {"agree": 1, "disagree": 0}, "mean_difference": -0.005, "mean_absolute_difference_as_percent_of_the_mean_size": null, "mean_absolute_difference_in_changes_between_atoms_as_percent_of_their_mean_size": 8.3}}, "median minutes for one hole on 32 CPUs, with each functional starting from the last one's orbitals": {"PBEsol": 12.3, "r²SCAN": 9.7, "LAK": 14.7}, "run_times": ["single points of the ground state in VASP, in PBEsol, then r²SCAN, then LAK, 2 runs (296 atoms): 3,055 to 4,620 s each on 32 vCPUs (AMD EPYC).", "single points with a core hole in VASP, in PBEsol, then r²SCAN, then LAK, 10 runs (296 atoms): 1,649 to 4,777 s each on 32 vCPUs (AMD EPYC, Intel Xeon)."]}